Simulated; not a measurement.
{"formula": "La2PdO2", "space_group": "I4/mmm", "property": "phonon spectrum", "method": {"name": "harmonic phonons by finite displacements in r²SCAN", "program": "Our DFT code for the forces and phonopy 4.13 for the interpolation, with our own scripts for the force constants and sums", "known_error": "In our tests of r²SCAN, 11 of 136 crystals with a measured structure had an imaginary mode, and in 7 crystals whose lowest mode was at 20i to 73i cm⁻¹, VASP's lay within 9 cm⁻¹ of it."}, "notes": ["The force constants are from frozen waves at 13 distinct wavevectors, on a superlattice that is at least 15 Å across.", "The LO–TO splitting is from Born charges and ε∞ found by perturbation theory in our DFT code with r²SCAN.", "The optical frequencies at Γ are without the shift of the longitudinal modes.", "The zone's boundary is listed only where a wave doubles the cell.", "The dispersion's lines are in the reciprocal axes of the conventional cell, and run from Γ up to the wave that doubles the primitive cell. A point with * is interpolated, which is least sure for the lowest branches, and can make a real mode imaginary. At ζ = 0 the longitudinal modes have their shift for that direction.", "A negative frequency is an imaginary one.", "Wavevectors q are in the reciprocal axes of the conventional cell."], "caution": "Some of these results are doubtful; see the notes after them.", "values": {"has_imaginary_modes": true, "most_imaginary_frequency_cm-1": -20, "most_imaginary_at": "q = (1/2, 1/2, 0)", "highest_frequency_cm-1": 540, "optical_frequencies_at_gamma_cm-1": [44, 44, 76, 115, 115, 205, 288, 309, 309, 401, 448, 448], "highest_longitudinal_frequency_at_gamma_cm-1": 540, "frequencies_at_zone_boundary_cm-1": {"q = (1/2, 1/2, 0)": [-20, -11, 70, 107, 117, 124, 142, 199, 205, 277, 279, 279, 280, 531, 540], "q = (1/2, 0, 1/2)": [17, 35, 69, 87, 87, 92, 94, 182, 196, 313, 326, 383, 384, 457, 474], "q = (0, 0, 1)": [18, 18, 38, 38, 77, 83, 114, 114, 192, 286, 312, 312, 446, 446, 540]}, "dispersion_cm-1": {"(ζ, 0, 0)": {"ζ = 0": [0, 0, 0, 44, 59, 76, 115, 115, 205, 288, 309, 375, 401, 448, 448], "ζ = 1/4*": [31, 34, 38, 64, 75, 95, 109, 148, 193, 289, 331, 368, 430, 432, 471], "ζ = 1/2": [18, 35, 68, 77, 92, 94, 98, 179, 198, 319, 320, 383, 384, 461, 470], "ζ = 3/4*": [30, 37, 60, 68, 73, 77, 109, 164, 183, 290, 334, 388, 394, 429, 480], "ζ = 1": [18, 18, 38, 38, 77, 83, 114, 114, 192, 286, 312, 312, 446, 446, 540]}, "(ζ, ζ, 0)": {"ζ = 0": [0, 0, 0, 44, 59, 76, 115, 115, 205, 288, 309, 375, 401, 448, 448], "ζ = 1/8*": [23, 29, 42, 46, 75, 82, 118, 130, 197, 289, 309, 381, 418, 430, 469], "ζ = 1/4": [24, 34, 47, 73, 74, 115, 125, 164, 195, 279, 298, 345, 379, 479, 505], "ζ = 3/8*": [-9, 16, 69, 89, 97, 130, 132, 193, 200, 276, 286, 302, 313, 522, 527], "ζ = 1/2": [-20, -11, 70, 107, 117, 124, 142, 199, 205, 277, 279, 279, 280, 531, 540]}, "(0, 0, ζ)": {"ζ = 0": [0, 0, 0, 44, 44, 91, 115, 115, 205, 288, 309, 309, 448, 448, 540], "ζ = 1/4*": [6, 6, 25, 43, 43, 91, 115, 115, 204, 288, 310, 310, 448, 448, 540], "ζ = 1/2": [12, 12, 41, 41, 48, 90, 115, 115, 199, 287, 311, 311, 447, 447, 540], "ζ = 3/4*": [16, 16, 39, 39, 67, 87, 114, 114, 194, 286, 312, 312, 447, 447, 540], "ζ = 1": [18, 18, 38, 38, 77, 83, 114, 114, 192, 286, 312, 312, 446, 446, 540]}}, "density_of_states": {"bin_width_cm-1": 40, "percent_of_modes": [13, 14, 14, 6, 11, 0, 1, 12, 6, 4, 4, 4, 6, 2], "percent_imaginary": 1.2}, "mean_frequency_cm-1": null, "zero_point_energy_meV_per_atom": null, "vibrational_entropy_J_per_K_mol_atoms": null, "isochoric_heat_capacity_J_per_K_mol_atoms": null}, "structure": {"cell": {"a": 4, "c": 12.913}, "sites": [["La", "4e", 0, 0, 0.3471], ["Pd", "2a", 0, 0, 0], ["O", "4d", 0, 0.5, 0.25]], "relaxed_in": "r²SCAN", "starting_structure": "a calculated one from the Alexandria database"}, "ground_state": {"method": "r²SCAN", "program": "our DFT code", "energy_above_hull_meV_per_atom": 89, "magnetic_order": "none"}, "notes_on_the_results": {"notes": ["There are imaginary modes at 2 of the 13 wavevectors that were calculated. The lowest calculated mode is 20i cm⁻¹ at q = (1/2, 1/2, 0). It has 98% of its kinetic energy on Pd, and moves the atoms mostly perpendicular to c. Pd moves furthest. So the crystal would probably distort at 0 K, unless zero-point motion prevents it. Heat can make such a structure stable, which harmonic phonons can't show.", "The sums over the modes don't count as values, since they need every mode to be real. With every imaginary mode, which is 1.2% of all, taken as a real one of the same size, the sums over the zone give a mean frequency of 209 cm⁻¹, a zero-point energy of 39.0 meV per atom, and at 298 K an entropy of 36.0 and a heat capacity of 22.2 J/(K·mol of atoms). The lowest gap in the spectrum runs from 205 to 275 cm⁻¹.", "The remaining notes are on the crystal's structure and ground state.", "In our tests on compounds of Rh, Ir, Pd, Pt or Au with oxygen or a halogen, so narrow a gap in r²SCAN was typically 45 to 65% narrower than HSE06's, which may itself be too wide."]}, "run_times": {"this_property": ["Our DFT code, r²SCAN single point, 7 runs (5 atoms, 576 k-points): 7 to 94 s each on 4 vCPUs, summing to 6.5 min.", "Our DFT code, r²SCAN single point, 47 runs: from 23 s (10 atoms, 288 k-points) to 1.9 min (20 atoms, 144 k-points) on 16 vCPUs, summing to 47 min.", "Our DFT code, r²SCAN DFPT permittivity and Born charges with their ground state (5 atoms, 400 k-points, further k-points of its own for the field's response): 28 s on 16 vCPUs (Intel Xeon).", "phonopy, phonon spectrum and thermal properties from given force constants (5 atoms): 2 s on 4 vCPUs (AMD EPYC).", "phonopy, phonon density of states from given force constants (5 atoms): 2 s on 4 vCPUs (AMD EPYC).", "phonopy, phonon dispersion from given force constants (5 atoms): 1 s on 4 vCPUs (AMD EPYC).", "Together these used 13 vCPU-hours."]}}